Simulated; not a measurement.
{"material": "amorphous Zn₆₅Zr₂₈Ga₇ oxide", "nominal_atomic_percent": {"Ga": 3.02, "O": 56.8, "Zn": 28.08, "Zr": 12.1}, "how_its_cells_were_made": "The learned potential PET-MAD-S 1.6 cooled 6 melts of about 102 atoms (starting temperature 3300 to 3800 K) at 73 to 83 K/ps, with its pressure corrected to DFT's, to 45% of their starting temperature, and then to 300 K in a few ps. VASP, in r²SCAN+rVV10 without spin, then relaxed each glass's atoms and volume at 0 K. Springs kept the hot anions from pairing. So fast a quench leaves more disorder than a real glass has, and the composition may really crystallise or unmix.", "cells": 6, "density": {"method": "The volume that VASP's r²SCAN+rVV10 gave after the learned potential's quench.", "known_error": "It was 4% from the measured density (root mean square) in 45 oxide glasses and dense films.", "g_per_cm3": 5.55}, "thermal_conductivity": {"method": "Calculated by the harmonic theory of Allen and Feldman, in r²SCAN+rVV10 without spin, by our plane-wave PAW DFT code. That relaxed each cell's atoms again at its volume, to 0.003 eV/Å, and found its force constants by perturbation theory, at 500 eV and Γ. They were interpolated to 4×4×4 wavevectors, with the long-ranged forces of the Born charges. A mode's diffusivity sums its couplings to the others by the heat flux, and we gave that sum's delta function a Gaussian's standard deviation of 0.93 to 1 meV, which is four spacings of the lower half of the modes. The modes have Bose–Einstein statistics, and the structure is frozen at every temperature. Anharmonicity, the long free paths of sound waves, any electrons' heat and a film's interfaces are left out.", "known_error": "It usually reads low, and it failed its check on films. For about 55 bulk oxide glasses at room temperature, it gave a median 0.8 of the measured value, and 0.65 to 1.1 for eight in ten. About a quarter of those were measured as diffusivities, which we multiplied by our own heat capacities. For 19 oxide and nitride films the median was 0.8 too, but that range was 0.5 to 1.6, and it predicted the changes between one laboratory's films no better than assuming none. In–Zn and In–Ga–Zn oxides read 0.45 to 0.75, and no oxide of Hf or Zr could be checked. Other temperatures are nearly unchecked, and the cold values can be much lower still, as Si₃N₄'s was at 100 K.", "numerical_tests": "In tests on three to fourteen oxide cells each, other k-points, a higher cutoff or HSE06 moved the value at 300 K by under 2%. Twice the atoms moved Al₂O₃'s by 2%, and SiO₂'s by −1 ± 8%. VASP's force constants, with our own sum, agreed within 3% in two cells.", "cautions": ["Some of these results are doubtful; see the notes after them."], "at_300_k_w_per_m_k": 0.899, "its_standard_error_over_the_cells": 0.02, "by_cell_at_300_k_w_per_m_k": {"1": 0.901, "2": 0.828, "3": 0.89, "4": 0.959, "5": 0.879, "6": 0.934}, "thermal_diffusivity_at_300_k_mm2_per_s": 0.333, "by_temperature_w_per_m_k": {"100 K": 0.494, "150 K": 0.659, "200 K": 0.77, "250 K": 0.846, "300 K": 0.899, "400 K": 0.962, "500 K": 0.996, "600 K": 1.02}, "notes_on_the_results": {"cautions": ["In cell 3, the Bragg reflections are near or over our limit for a glass, so there may be some crystalline order."]}}, "minimum_thermal_conductivity": {"method": "Cahill and Pohl's formula, for comparison, with the speeds of sound from Voigt's averages of VASP's r²SCAN+rVV10 elastic constants. For those a learned potential proposed how the ions follow a strain.", "known_error": "For about 75 oxides and nitrides, the value at 300 K was a median 1.0 times the measured one, and 0.7 to 1.6 for eight in ten. Such cells' Young's moduli average about a fifth under the measured ones, so the speeds are probably a tenth low.", "longitudinal_and_transverse_speeds_km_per_s": [5.53, 2.7], "at_300_k_w_per_m_k": 1.0, "at_high_temperature_w_per_m_k": 1.2}, "thermodynamics": {"method": "Our harmonic sums over the same r²SCAN+rVV10 modes of our DFT code, at constant volume.", "known_error": "They weren't checked against measurements. They leave out anharmonicity, expansion, the glass transition and the configurational entropy.", "heat_capacity_j_per_g_k": {"100 K": 0.22, "150 K": 0.319, "200 K": 0.394, "250 K": 0.447, "300 K": 0.486, "400 K": 0.533, "500 K": 0.559, "600 K": 0.575}, "vibrational_entropy_at_300_k_j_per_k_and_mole_of_atoms": 22.0, "zero_point_energy_mev_per_atom": 61.3}, "vibrations": {"method": "Our sums over the same harmonic r²SCAN+rVV10 modes and Allen–Feldman diffusivities of our DFT code, with the cells pooled. A participation ratio is 1 where all atoms share a mode's energy equally.", "known_error": "They weren't checked against measurements. In four cells of various glasses, VASP's wavenumbers agreed within about 5 cm⁻¹ (root mean square). So small a cell describes the lowest band poorly, and overstates a localised mode's participation ratio.", "columns": ["per cent of the modes", "their mean diffusivity in mm²/s", "per cent of the conductivity at 300 K", "their mean participation ratio at Γ", "per cent of the infrared intensity at Γ, by the Born charges of every cell"], "by_wavenumber_per_cm": {"0 to 50": [1.5, 0.927, 5.4, 0.16, 0.1], "50 to 100": [9.4, 0.446, 15.7, 0.3, 1.2], "100 to 150": [12.7, 0.407, 18.9, 0.34, 2.1], "150 to 200": [9.9, 0.406, 14.5, 0.39, 3.7], "200 to 250": [8.7, 0.352, 10.6, 0.41, 6.0], "250 to 300": [8.0, 0.277, 7.3, 0.4, 7.8], "300 to 350": [7.0, 0.218, 4.8, 0.35, 14.1], "350 to 400": [6.7, 0.239, 4.7, 0.29, 17.7], "400 to 450": [6.4, 0.253, 4.4, 0.27, 15.3], "450 to 500": [6.4, 0.246, 3.9, 0.27, 11.3], "500 to 550": [6.2, 0.242, 3.5, 0.27, 6.0], "550 to 600": [5.8, 0.23, 2.8, 0.23, 5.3], "600 to 650": [4.4, 0.229, 1.9, 0.21, 4.1], "650 to 700": [3.2, 0.216, 1.2, 0.16, 2.4], "700 to 750": [2.3, 0.125, 0.4, 0.12, 1.6], "750 to 800": [1.2, 0.065, 0.1, 0.06, 1.2], "800 to 850": [0.1, 0.038, 0.0, 0.02, 0.1]}}, "dielectric_response": {"method": "Perturbation theory in r²SCAN+rVV10 by our DFT code, on a shifted 2×2×2 mesh, with the ions' part from the harmonic modes at Γ. One soft mode can dominate that part in a cell, so these are medians over every cell.", "known_error": "These weren't themselves checked against measurements. In 356 oxide cells both constants were a median 2% above those of a method in VASP, whose static constant erred by about 25% against measured oxides. That one was 1.6 to 1.8 times too high for five of nine films with much La or Zr, and only 0.4 to 0.6 of the four highest measured constants, those of Nb₂O₅, SrTa₂O₆, LaLuO₃ and a bismuth borate.", "electronic_dielectric_constant": 4.27, "static_dielectric_constant": 17.6, "mean_born_charges_e": {"Ga": 3.03, "O": -2.29, "Zn": 2.16, "Zr": 4.98}}, "run_times": ["r²SCAN+rVV10 relaxation, perturbation theory with a field and Allen–Feldman sums in our DFT code, 6 runs (97 to 104 atoms): 551 to 709 s each on 16 vCPUs (AMD EPYC)."]}